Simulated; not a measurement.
{"formula": "MnAl2TeO8", "space_group": "Cmmm", "property": "phonon spectrum", "method": {"name": "harmonic phonons by finite displacements in r²SCAN+U", "program": "The DFT code for the forces and phonopy 4.13 for the interpolation, with our own scripts for the force constants and sums", "known_error": "In our tests of r²SCAN on magnetic insulators, mostly with a U, the highest optical frequency at Γ, without any longitudinal shift, was typically 1% from the measured one and at worst 35% (17 crystals), and the entropy, which lacks the spins' part, up to 22% too low (4)."}, "notes": ["The force constants are from frozen waves at 10 distinct wavevectors, on a superlattice that is at least 12 Å across.", "Its magnetic state has less symmetry than its space group, as has any distortion that comes with it, which can split modes, and where it makes two kinds of one named point, the softer is listed.", "The LO–TO splitting is from Born charges and ε∞ found by perturbation theory with PBEsol+U, on the crystal as relaxed in PBEsol+U, with a U of 3.9 eV on Mn, so the longitudinal modes and the highest frequency are less sure than the rest.", "The optical frequencies at Γ are without the shift of the longitudinal modes.", "The sums over the modes are given whether or not the crystal survives to each temperature, and leave out anharmonicity, thermal expansion and the spins' part.", "An instability between the calculated wavevectors could be missed, as could a weak one to a uniform strain.", "The Debye temperature is that of a Debye spectrum with the same mean frequency, and can lie far from the usual one, which rests on the sound waves.", "The dispersion's lines are in the reciprocal axes of the conventional cell, and run from Γ up to the wave that doubles the primitive cell. A point with * is interpolated, which is least sure for the lowest branches, and can make a real mode imaginary. At ζ = 0 the longitudinal modes have their shift for that direction. The moments make some equivalent directions unlike. Each line is only one of those, and its indices don't say which.", "Wavevectors q are in the reciprocal axes of the conventional cell.", "The values leave out spin–orbit coupling.", "The remaining notes are on the crystal's structure and ground state.", "In our tests on oxides, the gap in r²SCAN with a U missed measured ones by 0.5 eV on average, and was about as often too wide as too narrow.", "r²SCAN+U can choose the wrong magnetic order, or give one to a crystal that really has none."], "values": {"has_imaginary_modes": false, "highest_frequency_cm-1": 852, "optical_frequencies_at_gamma_cm-1": [164, 212, 257, 259, 293, 315, 334, 336, 349, 351, 354, 362, 372, 427, 456, 480, 493, 503, 509, 531, 560, 581, 600, 606, 638, 639, 643, 658, 687, 721, 749, 774, 818], "highest_longitudinal_frequency_at_gamma_cm-1": 831, "frequencies_at_zone_boundary_cm-1": {"q = (0, 0, 1/2)": [128, 135, 162, 168, 233, 233, 246, 296, 315, 327, 341, 341, 342, 361, 407, 416, 422, 422, 436, 448, 510, 532, 556, 566, 578, 604, 614, 650, 655, 665, 675, 711, 766, 784, 789, 813], "q = (1, 0, 0)": [134, 140, 154, 185, 243, 245, 284, 300, 301, 317, 318, 326, 332, 344, 352, 364, 420, 421, 489, 524, 528, 533, 551, 555, 577, 583, 610, 618, 618, 642, 653, 708, 754, 759, 790, 830], "q = (1/2, 1/2, 0)": [141, 162, 198, 215, 231, 232, 246, 256, 305, 312, 334, 335, 340, 350, 361, 392, 442, 460, 466, 477, 505, 537, 543, 574, 590, 592, 604, 620, 662, 666, 684, 711, 739, 783, 804, 841], "q = (1, 0, 1/2)": [152, 172, 195, 214, 259, 260, 273, 284, 296, 304, 306, 338, 347, 351, 390, 407, 408, 414, 475, 478, 521, 551, 562, 562, 565, 579, 594, 599, 618, 650, 657, 689, 758, 771, 799, 824], "q = (1/2, 1/2, 1/2)": [164, 198, 201, 208, 227, 239, 275, 280, 309, 337, 343, 349, 359, 374, 390, 390, 401, 403, 419, 428, 525, 540, 551, 567, 574, 587, 594, 625, 673, 680, 701, 736, 745, 759, 802, 821]}, "dispersion_cm-1": {"(ζ, 0, 0)": {"ζ = 0": [0, 0, 0, 164, 212, 257, 259, 293, 315, 334, 336, 351, 354, 362, 372, 391, 427, 456, 480, 502, 503, 509, 531, 581, 600, 605, 606, 638, 639, 643, 687, 721, 749, 774, 818, 831], "ζ = 1/2*": [104, 124, 189, 216, 228, 241, 254, 286, 297, 329, 333, 334, 347, 350, 376, 392, 437, 443, 454, 479, 525, 532, 537, 587, 589, 600, 600, 632, 640, 653, 691, 696, 753, 781, 788, 852], "ζ = 1": [134, 140, 154, 185, 243, 245, 284, 300, 301, 317, 318, 326, 332, 344, 352, 364, 420, 421, 489, 524, 528, 533, 551, 555, 577, 583, 610, 618, 618, 642, 653, 708, 754, 759, 790, 830]}, "(0, ζ, 0)": {"ζ = 0": [0, 0, 0, 164, 213, 257, 259, 293, 315, 336, 345, 349, 351, 354, 372, 427, 456, 480, 493, 503, 509, 516, 531, 560, 588, 600, 606, 638, 639, 643, 658, 721, 749, 763, 774, 818], "ζ = 1/2*": [84, 118, 169, 216, 227, 238, 266, 268, 277, 295, 330, 339, 342, 344, 360, 414, 438, 471, 485, 499, 513, 521, 536, 568, 587, 592, 598, 609, 635, 656, 689, 710, 741, 774, 784, 828], "ζ = 1": [134, 140, 154, 185, 243, 245, 284, 300, 301, 317, 318, 326, 332, 344, 352, 364, 420, 421, 489, 524, 528, 533, 551, 555, 577, 583, 610, 618, 618, 642, 653, 708, 754, 759, 790, 830]}, "(0, 0, ζ)": {"ζ = 0": [0, 0, 0, 164, 212, 259, 266, 293, 315, 334, 336, 349, 351, 354, 362, 372, 427, 456, 480, 493, 509, 531, 560, 581, 593, 600, 630, 638, 639, 658, 687, 721, 741, 771, 774, 818], "ζ = 1/4*": [77, 79, 141, 187, 198, 214, 297, 298, 307, 316, 337, 346, 356, 365, 375, 395, 397, 450, 476, 482, 503, 521, 558, 579, 588, 598, 615, 643, 656, 658, 682, 717, 753, 778, 781, 816], "ζ = 1/2": [128, 135, 162, 168, 233, 233, 246, 296, 315, 327, 341, 341, 342, 361, 407, 416, 422, 422, 436, 448, 510, 532, 556, 566, 578, 604, 614, 650, 655, 665, 675, 711, 766, 784, 789, 813]}}, "density_of_states": {"bin_width_cm-1": 50, "percent_of_modes": [0, 1, 3, 6, 7, 7, 12, 8, 7, 4, 7, 10, 7, 6, 5, 6, 3, 0]}, "mean_frequency_cm-1": 463, "mean_frequency_by_element_cm-1": {"Mn": 356, "Al": 399, "Te": 268, "O": 516}, "debye_temperature_of_the_mean_frequency_K": 887, "widest_gap_cm-1": 0, "zero_point_energy_meV_per_atom": 86.0, "vibrational_free_energy_meV_per_atom": {"50 K": 86, "100 K": 86, "200 K": 81, "298 K": 71, "600 K": 9, "1000 K": -127}, "vibrational_entropy_J_per_K_mol_atoms": {"50 K": 0.2, "100 K": 1.7, "200 K": 6.9, "298 K": 12.6, "600 K": 26.4, "1000 K": 38.3}, "isochoric_heat_capacity_J_per_K_mol_atoms": {"50 K": 0.8, "100 K": 4.1, "200 K": 11.6, "298 K": 16.6, "600 K": 22.2, "1000 K": 23.9}, "isochoric_specific_heat_at_298_K_J_per_g_K": 0.547, "mean_on_site_force_constant_N_per_m": {"Mn": 490, "Al": 286, "Te": 765, "O": 284}, "rms_displacement_along_one_axis_at_298_K_Å": {"Mn": 0.049, "Al": 0.058, "Te": 0.044, "O": 0.064}, "rms_displacement_along_one_axis_at_0_K_Å": {"Mn": 0.033, "Al": 0.043, "Te": 0.026, "O": 0.05}, "rms_displacement_by_axis_at_298_K_Å": {"Mn": {"a": 0.048, "b": 0.054, "c": 0.043}, "Al": {"a": 0.056, "b": 0.065, "c": 0.052}, "Te": {"a": 0.042, "b": 0.05, "c": 0.041}, "O": {"a": 0.066, "b": 0.067, "c": 0.057}}}, "structure": {"cell": {"a": 6.172, "b": 6.412, "c": 5.829}, "sites": [["Mn", "2a", 0, 0, 0], ["Al", "4l", 0, 0.5, 0.2395], ["Te", "2d", 0, 0, 0.5], ["O", "4g", 0.3037, 0, 0], ["O", "4h", 0.3097, 0, 0.5], ["O", "8n", 0, 0.1951, 0.2498]], "relaxed_in": "r²SCAN+U (U = 1.7 eV on Mn)", "starting_structure": "a calculated one from the Alexandria database"}, "ground_state": {"method": "r²SCAN+U", "program": "dft", "energy_above_hull_meV_per_atom": 40, "magnetic_order": "antiferromagnetic"}, "notes_on_the_results": {"notes": ["The zone's boundary is listed only where a wave doubles the cell. The softest mode there has 67% of its kinetic energy on Te, 18% on O and 15% on Al, and moves the atoms mostly along b. Te moves furthest.", "The spectrum has no gap wider than 6 cm⁻¹.", "The forces are those of its calculated antiferromagnetic order at 0 K."]}, "run_times": {"this_property": ["r²SCAN+U single point, 139 runs (spin-polarised): from 16 s (24 atoms, 128 k-points) to 2.8 min (96 atoms, 32 k-points) on 16 vCPUs, summing to 2.2 h.", "PBEsol+U single point (24 atoms, 45 k-points, spin-polarised): 12 s on 4 vCPUs (AMD EPYC).", "PBEsol+U single point (24 atoms, 175 k-points, spin-polarised): 12 s on 16 vCPUs (AMD EPYC).", "PBEsol+U relaxation (24 atoms, 45 k-points, spin-polarised, 7 steps): 8 s on 16 vCPUs (AMD EPYC).", "PBEsol+U single point with band energies, 2 runs (24 atoms, 175 k-points, spin-polarised): 14 s (bands at 16 k-points) and 23 s (bands at 96 k-points) on 16 vCPUs (AMD EPYC).", "PBEsol+U DFPT permittivity and Born charges with their ground state (24 atoms, 120 k-points, further k-points of its own for the field's response, spin-polarised): 59 s on 16 vCPUs (AMD EPYC).", "phonopy, phonon spectrum and thermal properties from given force constants (12 atoms): 10 s on 4 vCPUs (Intel Xeon).", "phonopy, phonon density of states from given force constants (12 atoms): 4 s on 4 vCPUs (Intel Xeon).", "phonopy, phonon dispersion from given force constants (12 atoms): 2 s on 4 vCPUs (Intel Xeon).", "Together these used 35 vCPU-hours."]}}